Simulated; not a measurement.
{"formula": "HfIrPd2", "space_group": "P4/mmm", "property": "electric field gradients and quadrupole couplings", "method": {"name": "r²SCAN", "program": "our DFT code", "known_error": "These runs use's own PAW data, which differ from the ground state's."}, "notes": ["The gradients are for atoms at rest. Vzz is the tensor's principal value of largest size. A coupling is the size of eQVzz/h, for the isotope's tabulated quadrupole moment Q (Stone, IAEA, INDC(NDS)-0833, 2021).", "Spin–orbit coupling is left out, which can move the gradients at and beside Hf and Ir. In our tests it moved some heavy elements' by next to nothing, and Bi's in Bi₂Se₃ by over half."], "caution": "Some of these results are doubtful; see the notes after them.", "values": {"sites": {"Hf": {"Vzz_1e21_V_per_m2": 6.96, "asymmetry": 0.0, "isotope": "177Hf", "quadrupole_coupling_size_MHz": 567, "highest_NQR_line_MHz": 122}, "Ir": {"Vzz_1e21_V_per_m2": -10.3, "asymmetry": 0.0, "Vzz_axis": "along c", "isotope": "191Ir", "quadrupole_coupling_size_MHz": 202, "highest_NQR_line_MHz": 101}, "Pd": {"Vzz_1e21_V_per_m2": -5.32, "asymmetry": 0.08, "isotope": "105Pd", "quadrupole_coupling_size_MHz": 84.9, "highest_NQR_line_MHz": 25.4}}}, "structure": {"cell": {"a": 3.928, "c": 4.046}, "sites": [["Hf", "1a", 0, 0, 0], ["Ir", "1c", 0.5, 0.5, 0], ["Pd", "2e", 0, 0.5, 0.5]], "relaxed_in": "r²SCAN", "starting_structure": "a calculated one from the Alexandria database"}, "ground_state": {"method": "r²SCAN", "program": "our DFT code", "energy_above_hull_meV_per_atom": 81, "magnetic_order": "none"}, "notes_on_the_results": {"notes": ["By Löwdin's projections in our DFT code, Ir's d orbitals hold 8.08 electrons, and dxy + dx²−y² − (dxz + dyz)/2 − dz² is +0.06, with z along the axis of Vzz. These counts move charge from anions to cations, so they compare only between sites with like neighbours, and to about 0.03 electron. A positive imbalance makes Vzz more positive, but uneven p orbitals, which aren't counted, often outweigh it.", "The gradient at Pd is what is left of large parts that cancel. In our repeats of gradients over 0.3 × 10²¹ V/m² that passed our other checks, our DFT code's and VASP's sizes differed by over a quarter at 3 of 36 sites of Pd.", "The gradient at Ir is less sure than the known error says.", "At Hf and Pd, a coarser mesh of k-points may change the gradient by up to a quarter, or by 0.04 × 10²¹ V/m² where it is small."]}, "run_times": {"this_property": ["Our DFT code, r²SCAN single point with electric field gradients (4 atoms, 15,876 k-points): 1.8 min on 4 vCPUs (Intel Xeon).", "Our DFT code, r²SCAN single point with electric field gradients on a coarser k-mesh as a check (4 atoms, 6,300 k-points): 34 s on 4 vCPUs (Intel Xeon).", "Our DFT code, r²SCAN single point (4 atoms, 3,168 k-points): 18 s on 4 vCPUs (AMD EPYC).", "Together these used 11 vCPU-minutes."]}}